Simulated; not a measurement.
{"formula": "RbLuO2", "space_group": "R-3m", "property": "point defect", "of": {"defect": "interstitial Lu"}, "method": {"name": "r²SCAN supercell at one k-point, searched from several starting structures in PBEsol, relaxed in VASP, given its energies by single points in our DFT code, corrected for its size, and set against HSE06's band edges", "program": "VASP 6.6.1 for the supercells' structures, with our DFT code for their energies, our DFT code for the band edges and the permittivity, and pydefect 0.10.1 for the correction", "known_error": "This sort of defect wasn't checked systematically, but donors' levels deeper than 0.1 eV were 0.4 eV from measured ones on average, and anion vacancies' 0.6 eV; formation energies were 0.5 eV off for Schottky and Frenkel pairs, nearly all in halides, and a like calculation of neutral oxygen vacancies was 0.8 eV off. All those tests but the oxygen vacancies' had VASP's energies for the supercells, and not our DFT code's. The cells weren't relaxed again in our DFT code, which would usually change the energies only slightly. A capture's relaxation and emission peak are more sensitive to that."}, "notes": ["Charges from +3 to +1 were calculated, in a supercell of 48 atoms whose images lie 9.6 Å apart. There, at one mean-value k-point, away from Γ, VASP relaxed nine defect structures with PBEsol, and then, with r²SCAN, the best at each charge that the defect held. A relaxation stops, often at its first step in the second functional, once it is predicted to gain under 4 meV more in the first or 8 meV in the second, and that gain is counted. One that runs out of steps may have up to 50 meV left. The size correction (after Kumagai and Oba) uses a static permittivity of 9.8 to 16.7 by axis.", "The remaining notes are on the crystal's structure and ground state.", "The gap in r²SCAN is typically 20 to 30% too narrow, by our tests."], "caution": "Some of these results are doubtful; see the notes after them.", "structure": {"cell": {"a": 3.4, "c": 19.464}, "sites": [["Rb", "3a", 0, 0, 0], ["Lu", "3b", 0, 0, 0.5], ["O", "6c", 0, 0, 0.2246]], "relaxed_in": "r²SCAN", "starting_structure": "a measured one from the Crystallography Open Database"}, "values": {"host_band_gap_eV": 5.02, "stable_charges": [3, 1], "further_charges_may_be_stable": true, "transition_levels": [{"charges": "+3/+1", "above_valence_band_eV": 3.34, "below_conduction_band_eV": 1.68}], "formation_energy_with_fermi_level_at_valence_band_top_eV": {"+3": -2.26, "+2": 1.51, "+1": 4.42}, "formation_energy_with_fermi_level_in_mid_gap_eV": 5.27, "growth_for_these_energies": {"favours_the_defect": "most", "chemical_potentials_from_elements_at_0_K_eV": {"Lu": -3.25}, "in_equilibrium_with": ["elemental Rb", "solid Lu₂O₃ from the Materials Project"]}, "opposite_growth": {"chemical_potentials_from_elements_at_0_K_eV": {"Lu": -8.44}, "in_equilibrium_with": ["O₂ gas at 1000 K and 1 bar", "solid Rb₂O₂ from the Materials Project"], "adds_to_formation_energy_eV": 5.19}, "capture_of_a_carrier": {"charge_before": 1, "captures": "hole", "zero_phonon_line_eV": 2.91, "relaxation_energy_eV": 0.51, "mean_phonon_energy_meV": 61, "huang_rhys_factor": null, "classical_barrier_to_nonradiative_capture_eV": null, "emission_peak_if_radiative_eV": 2.4, "emission_width_at_300_K_eV": 0.46}}, "ground_state": {"method": "r²SCAN", "program": "our DFT code", "energy_above_hull_meV_per_atom": 0, "magnetic_order": "none"}, "notes_on_the_results": {"notes": ["Aligned by the mean electrostatic potential, HSE06's valence-band top lies 0.94 eV below r²SCAN's, and its conduction-band bottom 0.29 eV above r²SCAN's, whose gap is 3.78 eV with the supercell's settings. Unless it is said below, a deep level stays put while those edges move, so its depth changes by that edge's shift.", "The formation energies and levels are from single points in our DFT code with r²SCAN, at the same k-point, on the structures that VASP relaxed: the perfect cell's and the defect's at charges of +3, +2 and +1. The elements' energies are our DFT code's too, as the chemical potentials are. The structures, the spins, the orbitals that decide which states count, the band masses and the relaxation that follows a capture are VASP's. So are r²SCAN's own gap and band edges above.", "The level (+3/+1) takes more than one electron at once (negative U), and there the charge +2 lies 0.43 eV higher. It isn't known whether the defect can turn negative.", "At a charge of +3, it has 4 O at 2.09 to 2.26 Å, and one O atom has moved 0.7 Å towards it. At a charge of +1, it has 3 O at 2.09 Å, and one Lu atom has moved 1.3 Å away from it.", "From its element at 0 K, whatever else that would form, it costs 3.24 eV less.", "At a charge of +1 the defect can capture a hole from the valence-band top, which frees 2.91 eV. The atoms then move, by 0.9 amu^½ Å in mass-weighted distance, and give 0.51 eV to phonons, so the emission peaks at 2.40 eV. Of that relaxation, 0.35 eV is the correction for the cell's size, mostly for the ions' polarisation beyond it. The motion and its forces are only those within the cell. By the forces that set off that motion, the phonons' mean energy is 61 meV. That makes the band 0.42 eV wide at half its height in the cold, and 0.46 eV at 300 K. The classical barrier to capture and the Huang–Rhys factor are too sensitive to the small forces that were left on the initial structure to be given. Any error in HSE06's gap passes into these energies. This capture is at the level (+2/+1), 2.91 eV above the valence-band top and 2.11 eV below the conduction-band bottom. That isn't among the levels above, since the state at a charge of +2 misses being stable by 0.43 eV where it comes nearest. In that state, with one unpaired electron and 77% of the atoms' spin on two Lu, it has 3 O at 2.07 Å, and one Lu atom has moved 1.4 Å away from it. Stiff modes rule the phonons' mean energy, so a Huang–Rhys factor made from it would be a lower bound. In our tests in GaN, this method's emission peaks were 0.15 to 0.9 eV too low.", "These further numbers aren't settled. With a calculated band mass of 0.55 free-electron masses, a hydrogen-like model would bind the electron at a charge of 0 by roughly 0.038 eV.", "No charge more negative than +1 was calculated. The defect may rearrange again to take more carriers, so which of those are stable isn't known.", "These numbers aren't settled, and are only for information. With the Fermi level at the valence-band top, the formation energy came out at 9.40 eV or less at a charge of 0. A bound isn't a run's energy, but that of the next charge with a weakly bound carrier added.", "O₂ is taken as no richer than at 1000 K and 1 bar, and all else is at 0 K. With the Fermi level less than 0.75 eV above the valence-band top its energy is below zero, so it would form until it had pushed the Fermi level back.", "The size correction reaches 1.8 eV, so the energy at a charge of +3 is less sure. Each charge's spin was chosen at a k-point that splits degenerate levels, and in PBEsol unless another came close there, so a higher one may be the true one. Only its likeliest places were calculated, so a lower one may have been missed. Only the nearest neighbours are listed, so longer bonds may be left out. HSE06 often makes so wide a gap too narrow, by a few tenths of an eV or, in the widest, by over 2 eV, so levels may lie further from one edge or both than is given, and one just inside the true gap may be missed. The edges' error also passes into the formation energies of charged states, and of those with a shallow or localised carrier.", "Another form of this crystal is 2 meV per atom lower, so this one may be unstable to a distortion that this supercell can't hold."]}, "run_times": {"this_property": ["Our DFT code, r²SCAN single point (4 atoms, 196 k-points): 6 s on 4 vCPUs (Intel Xeon).", "Our DFT code, HSE06 single point with band energies (4 atoms, 100 k-points, bands at 1 k-point): 11 s on 16 vCPUs (Intel Xeon).", "Our DFT code, r²SCAN single point with band energies (4 atoms, 432 k-points, bands at 4 k-points): 5 s on 4 vCPUs (Intel Xeon).", "Our DFT code, r²SCAN DFPT Γ-point phonons, permittivity and Born charges with their ground state (4 atoms, 196 k-points, further k-points of its own for the field's response): 21 s on 4 vCPUs (AMD EPYC).", "pydefect, finite-size charge corrections, 14 runs: 2 to 3 s each on 4 vCPUs, summing to 29 s.", "Our DFT code, r²SCAN single point, 4 runs (1 k-point): from 14 s (48 atoms) to 36 s (49 atoms, spin-polarised, charged cell) on 4 vCPUs (Intel Xeon), summing to 86 s.", "Its runs, timed or not, include those on the perfect crystal, and any on an element, but not those behind its hull of competing phases."]}}